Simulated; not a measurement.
{"formula": "CeCoGa5", "space_group": "P4/mmm", "property": "relaxed structure and formation energy", "method": {"name": "r²SCAN", "program": "dft", "known_error": "On magnetic metals in our tests, it missed measured formation enthalpies by 0.08 eV per atom and volumes by 2% on average. Its competing phases and elements may have used any of our builds. Put on one zero, their energies agreed within 0.13 meV per atom in nine of ten, but about one magnetic run in fifty ended in another state."}, "notes": ["A learned potential took the relaxation's first steps, and DFT finished it. No distortion of lower symmetry was looked for, except any that an order of spins or orbitals brings, so the crystal may be unstable against one.", "The hull is built from a list of measured and predicted phases of these elements, in the same method. Most of those were relaxed by a learned potential and then loosely by DFT, which in a few left the potential's cell as it was.", "In our tests the cohesive energies of 22 transition metals missed by 0.4 eV per atom on average, and a compound carries its elements' errors in proportion.", "The states at the Fermi level are averaged over about 0.1 eV.", "A label such as Ga1 counts that element's sites, in the structure's order.", "The formation energy is relative to fcc Ce, ferromagnetic fcc Co (lower in r²SCAN than its usual form) and α-Ga.", "Our list of phases has no other structure of this formula, so none was compared.", "r²SCAN leaves the 4f electron of trivalent Ce at the Fermi level, which can make an insulator a metal. A partly filled 4f shell has several states in r²SCAN, and a calculation can end in one that is up to 0.1 eV per atom above the lowest. r²SCAN puts the magnetic metals Cr, Fe and Co too low in energy beside many of their compounds, so one that has been made can seem unstable, most of all where that element is among its competing phases. In our tests, the formation energies of CoSb, Co₂P, Zr₂Co, HfCo₂, FeGe, FeSi and Cr₃Si lay about 0.1 to 0.2 eV per atom above measured ones, but those of Pt's alloys with Cr or Fe (CrPt₃, FePt, FePt₃ and Fe₃Pt) lay about as far below.", "r²SCAN can give a metal moments that are too large, or that the real one lacks, and can choose the wrong order.", "The moment on Ce is the spin alone, without the orbital moment, which opposes the spin and is usually larger."], "structure": {"cell": {"a": 4.254, "c": 6.833}, "sites": [["Ce", "1a", 0, 0, 0], ["Co", "1b", 0, 0, 0.5], ["Ga", "1c", 0.5, 0.5, 0], ["Ga", "4i", 0, 0.5, 0.3146]], "relaxed_in": "r²SCAN", "before_relaxation": {"source": "a calculated one from the Alexandria database", "space_group": "P4/mmm", "cell": {"a": 4.281, "c": 6.865}, "sites": [["Ce", "1a", 0, 0, 0], ["Co", "1b", 0, 0, 0.5], ["Ga", "1c", 0.5, 0.5, 0], ["Ga", "4i", 0, 0.5, 0.312]]}}, "values": {"formation_energy_eV_per_atom": -0.435, "energy_above_hull_meV_per_atom": 7, "cohesive_energy_eV_per_atom": 3.71, "band_gap_eV": 0.0, "states_at_fermi_level_per_eV_per_atom": 0.51, "unenhanced_sommerfeld_coefficient_mJ_per_K2_per_mol_of_atoms": 1.19, "density_g_per_cm3": 7.36, "volume_Å3_per_atom": 17.66, "magnetic_order": "antiferromagnetic", "kind_of_order_is_decided_in_this_method": true, "net_moment_μB_per_formula_unit": 0.0, "dimensions_of_bonding": 3, "is_polar": false, "nearest_neighbours_Å": {"Co–Ga": 2.48, "Ce–Ga": 3.01}, "neighbours": {"Ce": "12 Ga (4 at 3.01 and 8 at 3.02 Å)", "Co": "8 Ga at 2.48 Å [cube]", "Ga1": "4 Ce at 3.01 Å and 8 Ga at 3.02 Å [cuboctahedron]", "Ga2": "2 Co at 2.48 Å, 7 Ga (1 at 2.53, 4 at 3.01 and 2 at 3.02 Å) and 2 Ce at 3.02 Å"}, "shortest_distances_of_other_pairs_Å": {"Ce–Co": 3.42}, "lowest_mixture_of_other_formulas": [{"formula": "Ce3Ga8", "space_group": "Immm", "share_of_atoms": 0.393, "formation_energy_eV_per_atom": -0.658, "structure_is_from": "Alexandria"}, {"formula": "CeCo2Ga8", "space_group": "Pbam", "share_of_atoms": 0.393, "formation_energy_eV_per_atom": -0.356, "structure_is_from": "the Materials Project"}, {"formula": "CoGa2", "space_group": "P4/mmm", "share_of_atoms": 0.214, "formation_energy_eV_per_atom": -0.204, "structure_is_by_analogy": true}], "energy_above_that_mixture_meV_per_atom": 7}, "notes_on_the_results": {"notes": ["The relaxed crystal is itself among the listed phases, one built by analogy with a form of SmCoGa₅."]}, "run_times": {"relaxation_and_ground_state": ["The learned potential PET-OMat, first guess at the structure, which DFT may not use (7 atoms): 6 s on 4 vCPUs (AMD EPYC).", "r²SCAN single point, 9 runs: from 9 s (7 atoms, 72 k-points, spin-polarised) to 23 s (7 atoms, 640 k-points, spin-polarised) on 4 vCPUs, summing to 2.2 min.", "r²SCAN single point, 4 runs (spin-polarised): from 11 s (14 atoms, 144 k-points, light settings) to 40 s (28 atoms, 72 k-points, light settings) on 16 vCPUs (Intel Xeon), summing to 1.8 min.", "r²SCAN relaxation, 3 runs (spin-polarised): from 9 s (7 atoms, 640 k-points, 3 steps) to 21 s (14 atoms, 320 k-points, 5 steps) on 16 vCPUs (Intel Xeon), summing to 43 s.", "r²SCAN single point with band energies (14 atoms, 320 k-points, bands at 108 k-points, spin-polarised): 43 s on 16 vCPUs (Intel Xeon).", "Together these used 61 vCPU-minutes."]}}